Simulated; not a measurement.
{"formula": "NaZr2TiF11", "space_group": "C2/m", "property": "electric field gradients and quadrupole couplings", "method": {"name": "r²SCAN+U (U = 1.4 eV on Ti)", "program": "dft", "known_error": "In our tests on 74 crystals, none a known magnet or with a U, 83 quadrupole couplings lay typically 10% from the measured ones, but small ones can be far off, and in four salts with nearly degenerate d orbitals Fe's Mössbauer splittings were mostly 1.6 to 3 times too large."}, "notes": ["The gradients are for atoms at rest. Vzz is the tensor's principal value of largest size. A coupling is the size of eQVzz/h, for the isotope's tabulated quadrupole moment Q (Stone, IAEA, INDC(NDS)-0833, 2021). A site's number counts its element's sites in the structure's order.", "The gradients are those of the magnetic state, whose order, uneven filling of the orbitals or slight distortion can give a site a gradient or an asymmetry that the structure's symmetry forbids. Where it makes a site's atoms differ, the largest is given. An NQR line leaves out the hyperfine field of that order, which would split it.", "The remaining notes are on the crystal's structure and ground state.", "In our tests on five chlorides and bromides, the gap in r²SCAN with a U was up to 1.5 eV too narrow. We have tested no fluoride, whose gap may be several eV too narrow.", "r²SCAN+U can choose the wrong magnetic order, or give one to a crystal that really has none."], "caution": "The crystal's structure or ground state is in some doubt; see the notes after the results.", "structure": {"cell": {"a": 9.239, "b": 6.81, "c": 7.855, "beta": 116.3}, "sites": [["Na", "2a", 0, 0, 0], ["Zr", "4i", 0.4984, 0, 0.7679], ["Ti", "2c", 0, 0, 0.5], ["F", "2d", 0, 0.5, 0.5], ["F", "4g", 0, 0.3304, 0], ["F", "4i", 0.2531, 0, 0.6478], ["F", "4i", 0.2652, 0, 0.1075], ["F", "8j", 0.0122, 0.2087, 0.3037]], "relaxed_in": "r²SCAN+U (U = 1.4 eV on Ti)", "starting_structure": "a calculated one from the Materials Project"}, "values": {"sites": {"Na": {"Vzz_1e21_V_per_m2": 1.69, "asymmetry": 0.3, "Vzz_axis": "at 89° to its shortest bond (to F)", "isotope": "23Na", "quadrupole_coupling_size_MHz": 4.26, "highest_NQR_line_MHz": 2.16}, "Zr": {"Vzz_1e21_V_per_m2": 7.22, "asymmetry": 0.55, "isotope": "91Zr", "quadrupole_coupling_size_MHz": 30.7, "highest_NQR_line_MHz": 8.75}, "Ti": {"Vzz_1e21_V_per_m2": -5.7, "asymmetry": 0.06, "isotope": "49Ti", "quadrupole_coupling_size_MHz": 34.1, "highest_NQR_line_MHz": 7.3}, "F1": {"Vzz_1e21_V_per_m2": 9.06, "asymmetry": 0.55}, "F2": {"Vzz_1e21_V_per_m2": 4.82, "asymmetry": 0.22}, "F3": {"Vzz_1e21_V_per_m2": 5.33, "asymmetry": 0.01}, "F4": {"Vzz_1e21_V_per_m2": 2.57, "asymmetry": 0.23}, "F5": {"Vzz_1e21_V_per_m2": 6.42, "asymmetry": 0.2}}}, "ground_state": {"method": "r²SCAN+U", "program": "dft", "energy_above_hull_meV_per_atom": 12, "magnetic_order": "ferromagnetic", "kind_of_order_is_decided_in_this_method": false}, "notes_on_the_results": {"notes": ["The remaining notes are on the crystal's structure and ground state.", "The magnetic order is undecided, since the lowest states are too close to rank with confidence.", "The gap depends on the order: in r²SCAN+U and on the same k-points, another state, with opposed spins and no net moment, has a gap that is 0.08 eV wider.", "The electrons with a U may settle in several states, and this is the lowest that a search found in this cell."]}, "run_times": {"this_property": ["r²SCAN+U single point with electric field gradients (15 atoms, 192 k-points, spin-polarised): 23 s on 16 vCPUs (AMD EPYC)."]}}